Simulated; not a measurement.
{"formula": "CdZn2Te3", "space_group": "Cc", "property": "point defect", "of": {"defect": "Te on Cd's site"}, "method": {"name": "DD-RSH-CAM supercell at one k-point, with the atoms held where r²SCAN+rVV10 left them after a search in PBEsol, and corrected for its size", "program": "VASP 6.6.1, with our DFT code for the band gap and the permittivities, and pydefect 0.10.1 for the correction"}, "notes": ["Charges from +4 to −2 were calculated, in a supercell of 48 atoms whose images lie 11.6 Å apart. There, at one mean-value k-point, away from Γ, VASP relaxed 29 defect structures with PBEsol, and then, with r²SCAN+rVV10, the best at each charge that the defect held. A relaxation stops, often at its first step in the second functional, once it is predicted to gain under 4 meV more in the first or 8 meV in the second, and that gain is counted. One that runs out of steps may have up to 50 meV left. The size correction (after Kumagai and Oba) uses a static permittivity of 10.4 to 10.5 by axis.", "Only the nearest neighbours are listed, so longer bonds may be left out.", "The remaining notes are on the crystal's structure and ground state.", "The gap in r²SCAN+rVV10 is typically 20 to 30% too narrow, by our tests.", "With spin–orbit coupling a gap in r²SCAN+rVV10 is usually too narrow, so it needn't be nearer the real one than the gap without."], "caution": "Some of these results are doubtful; see the notes after them.", "structure": {"cell": {"a": 7.614, "b": 13.23, "c": 7.596, "beta": 109.18}, "sites": [["Cd", "4a", 0, 0.086, 0], ["Zn", "4a", 0.0006, 0.4169, 0.0019], ["Zn", "4a", 0.0008, 0.2542, 0.5026], ["Te", "4a", 0.1092, 0.4183, 0.3699], ["Te", "4a", 0.133, 0.2598, 0.8716], ["Te", "4a", 0.1357, 0.0927, 0.3904]], "relaxed_in": "r²SCAN+rVV10", "starting_structure": "a calculated one from the Alexandria database"}, "values": {"host_band_gap_eV": 2.45, "stable_charges": [2, 1, 0, -1, -2], "transition_levels": [{"charges": "+2/+1", "above_valence_band_eV": 0.24, "below_conduction_band_eV": 2.21}, {"charges": "+1/0", "above_valence_band_eV": 0.67, "below_conduction_band_eV": 1.79}, {"charges": "0/-1", "above_valence_band_eV": 1.64, "below_conduction_band_eV": 0.82}, {"charges": "-1/-2", "above_valence_band_eV": 1.71, "below_conduction_band_eV": 0.74}]}, "ground_state": {"method": "r²SCAN+rVV10", "program": "our DFT code", "energy_above_hull_meV_per_atom": 5, "magnetic_order": "none"}, "notes_on_the_results": {"notes": ["VASP then ran DD-RSH-CAM on five of the defect's structures and on the perfect cell, with the atoms held. Those are the states that were stable in r²SCAN or might become so, and the hybrid hasn't tested any other charge. The valence-band top is the perfect cell's highest level, moved by r²SCAN's step from its k-point to the true top, and the gap of 2.5 eV is DD-RSH-CAM's by our DFT code. These values leave out spin–orbit coupling, which narrows the ground state's gap by 0.27 eV. DD-RSH-CAM's share of exact exchange falls from 100% at short range to 13% at long range, which is the inverse of the crystal's electronic permittivity, and is half way between at 0.4 Å.", "As the Fermi level rises through the gap, the defect's charge goes from +2 to +1, then 0, then −1, then −2. (+2/+1) lies 0.24 eV above the valence-band top and 2.21 eV below the conduction-band bottom. (+1/0) lies 0.67 eV above the valence-band top and 1.79 eV below the conduction-band bottom. (0/−1) lies 1.64 eV above the valence-band top and 0.82 eV below the conduction-band bottom. (−1/−2) lies 1.71 eV above the valence-band top and 0.74 eV below the conduction-band bottom.", "Counting from the valence-band top, the study from r²SCAN+rVV10's energies, in HSE06's gap of 2.0 eV, has (+2/+1) at 0.11 eV; (+1/0) at 0.54 eV; (0/−1) at 1.35 eV; (−1/−2) at 1.50 eV. That puts (+2/+1) 1.90 eV, (+1/0) 1.47 eV, (0/−1) 0.66 eV and (−1/−2) 0.51 eV below HSE06's conduction-band bottom.", "At a charge of +2, it has 4 Te at 2.94 to 3.01 Å, where Cd had 4 Te at 2.81 Å. At a charge of +1, with one unpaired electron and 86% of the atoms' spin on two Te, it has 4 Te at 2.91 to 3.39 Å, where Cd had 4 Te at 2.81 Å, and lies 0.7 Å off the site. At a charge of 0, it has 3 Te at 2.89 to 2.93 Å, where Cd had 4 Te at 2.81 Å (of which 1 Te is now 3.66 Å away), and lies 1.0 Å off the site. At a charge of −1, with one unpaired electron and 54% of the atoms' spin on one Te, it has 3 Te at 2.79 to 3.24 Å and 1 Zn at 2.80 Å, where Cd had 4 Te at 2.81 Å (of which 1 Te is now 3.71 Å away), and lies 1.3 Å off the site, and one Te atom has moved 1.0 Å away from the defect's site. At a charge of −2, it has 1 Zn at 2.63 Å and 2 Te at 2.75 to 3.15 Å, where Cd had 4 Te at 2.81 Å (of which 2 Te are now 3.63 to 3.78 Å away), and lies 1.6 Å off the site, and one Te atom has moved 1.2 Å away from the defect's site.", "That near the valence-band top, and at so high a charge, (+2/+1) may not lie in the gap at all, given the error of the correction for the cell's size.", "The charge −1 is stable by only 0.04 eV, which is within this method's error, so it may not be stable at all."], "on_the_method": {"known_error": "This sort of defect wasn't checked systematically, but donors' levels deeper than 0.1 eV were 0.4 eV from measured ones on average, and anion vacancies' 0.2 eV."}}, "run_times": {"this_property": ["Our DFT code, r²SCAN DFPT permittivity and Born charges with their ground state (12 atoms, 36 k-points, 135-point k-mesh for the density and further k-points of its own for the field's response): 4.3 min on 16 vCPUs (AMD EPYC).", "Our DFT code, RPA@r²SCAN dielectric matrix at one q-point with its ground state (12 atoms, 1 k-point, 1,507 empty bands, 150 eV screening cutoff): 30 s on 16 vCPUs (AMD EPYC).", "Our DFT code, DD-RSH-CAM single point (12 atoms, 3×3×3 k-mesh): 2.1 min on 16 vCPUs (AMD EPYC).", "Our DFT code, r²SCAN single point, 2 runs (12 atoms): 14 s (3×3×3 k-mesh) and 1.9 min (5×5×5 k-mesh) on 4 vCPUs.", "Our DFT code, r²SCAN single point with band energies (12 atoms, 3×3×3 k-mesh, bands at 72 k-points): 14 s on 16 vCPUs (AMD EPYC).", "Our DFT code, r²SCAN single point with band energies (12 atoms, 3×3×3 k-mesh, bands at 5 k-points): 17 s on 4 vCPUs (Intel Xeon Platinum 8488C).", "Our DFT code, HSE06 single point (12 atoms, 3×3×3 k-mesh): 80 s on 16 vCPUs (Intel Xeon).", "Our DFT code, r²SCAN single point with band energies (12 atoms, 4×4×4 k-mesh, bands at 4 k-points): 27 s on 4 vCPUs (Intel Xeon Platinum 8488C).", "Our DFT code, r²SCAN DFPT Γ-point phonons, permittivity and Born charges with their ground state (12 atoms, 36 k-points, 135-point k-mesh for the density and further k-points of its own for the field's response): 2.5 min on 16 vCPUs (AMD EPYC).", "pydefect, finite-size charge corrections, 31 runs: 2 to 4 s each on 4 vCPUs (AMD EPYC), summing to 66 s.", "Its runs, timed or not, include those on the perfect crystal, and the semilocal search for the defect's structures."]}}